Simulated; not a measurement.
{"formula": "YGaSi", "space_group": "Imma", "property": "optical response and colour of a metal", "method": {"name": "r²SCAN", "program": "dft", "known_error": "In our tests on 21 metals, its reflectance near 633 nm missed the measured one by 4 percentage points in the median, but by 19 to 28 in copper, TiN and AuAl₂, and in an earlier test by 38 in VN."}, "notes": ["The spectrum is that of independent particles, without local fields or spin–orbit coupling. The free electrons' damping isn't calculated, but taken as 0.1 eV. The transitions between bands are smeared by 0.1 eV, and their lifetimes, which would smooth peaks and dips, are left out.", "A reflectance is a flat surface's at normal incidence, and the colour is that of its mirror reflection in daylight. They and ε are means over polarisations. The film is free-standing and has that mean ε, and the sunlight is AM1.5G. The sphere is far smaller than the wavelength, and a value for a range is a mean over photon energy.", "The lowest plasmon is taken as the first energy at which ε₁ rises through zero with an ε₂ under 2, or under 5 if that zero is sharp. The strongest peak of energy loss can lie far higher. Over 8 eV ε₁ often grazes zero, so the plasmon can be many eV wide, and another zero could have counted. Its energy hasn't been tested against measurement."], "values": {"unscreened_plasma_energy_of_free_electrons_eV": 3.6, "least_unscreened_plasma_energy_over_polarisations_eV": 2.84, "polarisation_of_plasmon_and_onset": "along a", "lowest_plasmon_eV": 14.9, "interband_onset_eV": null, "reflectance_percent": {"450 nm": 51, "550 nm": 57, "633 nm": 59, "650 nm": 59}, "permittivity_at_633_nm": {"ε1": -2.8, "ε2": 24}, "interband_ε2": {"0.5 eV": 57, "0.75 eV": 45, "1 eV": 42, "1.25 eV": 33, "1.5 eV": 30, "2 eV": 23, "3 eV": 14, "5 eV": 9.4}, "plasmonic_quality_−ε1/ε2_at_633_nm": 0.12, "colour_CIELAB": {"L*": 80, "a*": 0, "b*": 6, "C*": 6}, "sunlight_absorbed_by_an_opaque_piece_percent": 41, "daylight_through_a_10_nm_film_percent": 22, "width_of_hyperbolic_range_eV": 0.0, "absorption_of_a_small_sphere_in_water_um2_per_um3": {"400 to 700 nm": 15, "700 to 1350 nm": 4.2}, "mean_interband_ε2_from_800_to_2500_nm": 40}, "structure": {"cell": {"a": 4.164, "b": 8.121, "c": 6.995}, "sites": [["Y", "4a", 0, 0, 0], ["Ga", "4e", 0, 0.25, 0.3336], ["Si", "4e", 0, 0.25, 0.6718]], "relaxed_in": "r²SCAN", "starting_structure": "a calculated one from the Alexandria database"}, "ground_state": {"method": "r²SCAN", "program": "dft", "energy_above_hull_meV_per_atom": 27, "magnetic_order": "none"}, "notes_on_the_results": {"notes": ["The free electrons' plasma energy is 3.60 eV (4.4 along a, 2.8 along b and 3.4 along c). The plasmon is given for light polarised along a, where the crystal conducts best. With the transitions between bands, the lowest plasmon lies at 14.90 eV, where that polarisation's ε₁ rises through zero and ε₂, with the free electrons' part, is 0.15.", "For light polarised along a, the ε₂ of the transitions between bands is already over 1 at 0.3 eV, the lowest energy that is looked at, so no onset is given. A clear window, in which it stays under 1 just above the plasmon, is looked for only where the plasmon lies under 5 eV.", "At 633 nm, by axis, ε is −6.7 + 20i along a, −2.6 + 26i along b and 0.81 + 26i along c. Depending on the polarisation, it reflects 61% along a, 60% along b and 57% along c, a contrast of 4 points.", "The absorption of a small sphere of it in water has no strong, clear peak between 0.5 and 5 eV, but rises to 53 μm² per μm³ by 5 eV. The sphere's plasmon needs ε₁ near −3.5 and a small ε₂.", "From 0.42 eV to 2.06 eV, ε₁ is negative for one polarisation and positive for another, and that is the widest of several such stretches. But to count as hyperbolic it has to be larger in size than ε₂ in both, and no such range is 0.05 eV wide. Within that stretch it comes nearest at 1.24 eV, where ε is −18 + 37i along a, 9.6 + 29i along b and 7.9 + 37i along c.", "The remaining notes are on the crystal's structure and ground state.", "The crystal lies 27 meV per atom above another structure of this formula, one from Alexandria in space group Imma too but with its atoms arranged differently."]}, "run_times": {"this_property": ["r²SCAN single point with independent-particle optics (6 atoms, 540 k-points, 270-point k-mesh for the optics, 74 bands, k·p interpolation between the k-points): 60 s on 4 vCPUs (Intel Xeon)."]}}